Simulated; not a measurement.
{"formula": "Y4CoAg", "space_group": "F-43m", "property": "electric field gradients and quadrupole couplings", "method": {"name": "r²SCAN", "program": "dft", "known_error": "In our tests on 74 crystals, 83 quadrupole couplings of various elements lay typically 10% from the measured ones, and within 25% four times in five, though small ones can be far off."}, "notes": ["The gradients are for atoms at rest. Vzz is the tensor's principal value of largest size. A coupling is the size of eQVzz/h, for the isotope's tabulated quadrupole moment Q (Stone, IAEA, INDC(NDS)-0833, 2021). A site's number counts its element's sites in the structure's order.", "The remaining notes are on the crystal's structure and ground state.", "r²SCAN puts the magnetic metals Cr, Fe and Co too low in energy beside many of their compounds, so one that has been made can seem unstable, most of all where that element is among its competing phases."], "caution": "Some of these results are doubtful; see the notes after them.", "structure": {"cell": {"a": 13.33}, "sites": [["Y", "16e", 0.0982, 0.0982, 0.0982], ["Y", "24f", 0.312, 0, 0], ["Y", "24g", 0.5617, 0.25, 0.25], ["Co", "16e", 0.891, 0.891, 0.891], ["Ag", "16e", 0.3302, 0.3302, 0.3302]], "relaxed_in": "r²SCAN", "starting_structure": "a calculated one from the Alexandria database"}, "values": {"sites": {"Y1": {"Vzz_1e21_V_per_m2": -2.75, "asymmetry": 0.0}, "Y2": {"Vzz_1e21_V_per_m2": -0.69, "asymmetry": 0.91}, "Y3": {"Vzz_1e21_V_per_m2": -5.1, "asymmetry": 0.28}, "Co": {"Vzz_1e21_V_per_m2": 5.0, "asymmetry": 0.0, "Vzz_axis": "along ⟨111⟩", "isotope": "59Co", "quadrupole_coupling_size_MHz": 50.7, "highest_NQR_line_MHz": 10.9}, "Ag": {"Vzz_1e21_V_per_m2": -2.93, "asymmetry": 0.0}}}, "ground_state": {"method": "r²SCAN", "program": "dft", "energy_above_hull_meV_per_atom": 21, "magnetic_order": "none"}, "notes_on_the_results": {"notes": ["Among the atoms of Co, Vzz lies along 4 different directions.", "By Löwdin's projections, Co's d orbitals hold 8.03 electrons, and dxy + dx²−y² − (dxz + dyz)/2 − dz² is −0.01, with z along the axis of Vzz. These counts move charge from anions to cations, so they compare only between sites with like neighbours, and to about 0.03 electron. A positive imbalance makes Vzz more positive, but uneven p orbitals, which aren't counted, often outweigh it.", "At Y1, Y2, Y3 and Ag, a coarser mesh of k-points may change the gradient by up to a quarter, or by 0.04 × 10²¹ V/m² where it is small.", "Where the asymmetry is near 1, Vzz's sign and axis say little."]}, "run_times": {"this_property": ["r²SCAN single point with electric field gradients, 2 runs (24 atoms): 38 s (6×6×6 k-mesh) and 49 s (7×7×7 k-mesh) on 16 vCPUs (Intel Xeon).", "r²SCAN single point (24 atoms, 6×6×6 k-mesh): 23 s on 16 vCPUs (AMD EPYC).", "Together these used 29 vCPU-minutes."]}}